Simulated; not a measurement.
{"formula": "Ag2Al2SnS6", "space_group": "C2/m", "property": "elastic stiffness", "method": {"name": "r²SCAN, from the stresses under strains of about 1% with the atoms relaxed, at 0 K", "program": "dft", "known_error": "In our tests of r²SCAN on semiconductors and insulators without moments, the bulk modulus was typically 6% from the measured one (167 crystals), and the shear modulus 4%, mostly too high (57)."}, "notes": ["The constants are the independent ones, in Voigt's notation, with x along a and y in the plane of a and b.", "The first three moduli are a polycrystal's, as Hill's means of Reuss's and Voigt's bounds, and they give the sound speeds and the Debye temperature. The hydrostatic bulk modulus is a single crystal's, in the limit of zero pressure. The minimum conductivity is Cahill's estimate of what vibrations alone would carry in the same solid fully disordered, at high temperature, and isn't the crystal's.", "An elastically stable crystal can still have unstable vibrations.", "The values leave out spin–orbit coupling.", "The remaining notes are on the crystal's structure and ground state.", "r²SCAN puts Cu's and Ag's filled d levels too high, so such a compound's gap is typically 0.6 to 1.1 eV too narrow, and can close."], "caution": "Some of these results are doubtful; see the notes after them.", "structure": {"cell": {"a": 6.224, "b": 10.714, "c": 7.359, "beta": 98.78}, "sites": [["Ag", "4g", 0, 0.1765, 0], ["Al", "4h", 0, 0.3422, 0.5], ["Sn", "2c", 0, 0, 0.5], ["S", "4i", 0.3753, 0, 0.6885], ["S", "8j", 0.1399, 0.1767, 0.3166]], "relaxed_in": "r²SCAN", "starting_structure": "a calculated one from the Alexandria database"}, "values": {"bulk_modulus_GPa": 36.2, "shear_modulus_GPa": 15.6, "young_modulus_GPa": 41.0, "poisson_ratio": 0.31, "elastically_stable": true, "elastic_constants_GPa": {"C11": 114, "C12": 31.1, "C13": 22.3, "C22": 116, "C23": 20.2, "C33": 149, "C44": 1.1, "C55": 4.8, "C66": 40.3, "C15": 2.1, "C25": 7.3, "C35": 24.5, "C46": 3.5}, "density_g_per_cm3": 3.98, "hydrostatic_bulk_modulus_GPa": 14.0, "bulk_modulus_bounds_GPa": [14.0, 58.4], "shear_modulus_bounds_GPa": [1.7, 29.6], "universal_anisotropy_index": 87, "bulk_over_shear_modulus": 2.32, "young_moduli_along_x_y_z_GPa": [93.4, 80.3, 18.4], "linear_compressibilities_along_x_y_z_per_TPa": [-1.76, 19.3, 57.1], "longitudinal_sound_speed_km_per_s": 3.79, "transverse_sound_speed_km_per_s": 1.98, "mean_sound_speed_km_per_s": 2.22, "debye_temperature_K": 235, "minimum_lattice_thermal_conductivity_W_per_m_K": 0.55}, "ground_state": {"method": "r²SCAN", "program": "dft", "energy_above_hull_meV_per_atom": 69, "magnetic_order": "none"}, "notes_on_the_results": {"notes": ["The crystal is so anisotropic that its polycrystal's moduli are only a rough guide. The stiffness against a strain in the proportions ε₃ = −0.2, ε₅ = 1 is so near zero that a small error could make the crystal unstable.", "With so soft a strain, the shear modulus, and all that follows from that, is rough."]}, "run_times": {"this_property": ["r²SCAN relaxation in a fixed cell for the elastic constants, 9 runs (11 atoms, 84 k-points): from 12 s to 23 s (both of those: 5 steps) on 16 vCPUs (AMD EPYC), summing to 2.5 min."]}}